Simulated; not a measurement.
{"formula": "PtS2Cl8", "space_group": "P2_1/c", "property": "electric field gradients and quadrupole couplings", "method": {"name": "r²SCAN+rVV10", "program": "dft", "known_error": "In our tests on 74 crystals, 83 quadrupole couplings of various elements lay typically 10% from the measured ones, and within 25% four times in five, though small ones can be far off."}, "notes": ["The gradients are for atoms at rest. Vzz is the tensor's principal value of largest size. A coupling is the size of eQVzz/h, for the isotope's tabulated quadrupole moment Q (Stone, IAEA, INDC(NDS)-0833, 2021). A site's number counts its element's sites in the structure's order.", "Spin–orbit coupling is left out, which can move the gradients at and beside Pt. In our tests it moved some heavy elements' by next to nothing, and Bi's in Bi₂Se₃ by over half.", "The remaining notes are on the crystal's structure and ground state.", "In a crystal of molecules, the gap in r²SCAN+rVV10 was typically 35 to 45% narrower than by G₀W₀ in our tests."], "caution": "Some of these results are doubtful; see the notes after them.", "values": {"sites": {"Pt": {"Vzz_1e21_V_per_m2": null}, "S": {"Vzz_1e21_V_per_m2": -25.5, "asymmetry": 0.42, "isotope": "33S", "quadrupole_coupling_size_MHz": 42.9, "highest_NQR_line_MHz": 22.0}, "Cl1": {"Vzz_1e21_V_per_m2": 28.6, "asymmetry": 0.16, "Vzz_axis": "towards a neighbouring Pt", "isotope": "35Cl", "quadrupole_coupling_size_MHz": 56.5, "highest_NQR_line_MHz": 28.4}, "Cl2": {"Vzz_1e21_V_per_m2": 40.0, "asymmetry": 0.09, "Vzz_axis": "towards a neighbouring S", "isotope": "35Cl", "quadrupole_coupling_size_MHz": 79.0, "highest_NQR_line_MHz": 39.5}, "Cl3": {"Vzz_1e21_V_per_m2": 29.1, "asymmetry": 0.14, "Vzz_axis": "towards a neighbouring Pt", "isotope": "35Cl", "quadrupole_coupling_size_MHz": 57.4, "highest_NQR_line_MHz": 28.8}, "Cl4": {"Vzz_1e21_V_per_m2": 40.8, "asymmetry": 0.09, "Vzz_axis": "towards a neighbouring S", "isotope": "35Cl", "quadrupole_coupling_size_MHz": 80.6, "highest_NQR_line_MHz": 40.4}}}, "structure": {"cell": {"a": 6.214, "b": 7.058, "c": 12.343, "beta": 99.45}, "sites": [["Pt", "2a", 0, 0, 0], ["S", "4e", 0.2995, 0.2098, 0.0211], ["Cl", "4e", 0.1661, 0.6035, 0.3543], ["Cl", "4e", 0.2191, 0.0754, 0.415], ["Cl", "4e", 0.2555, 0.6683, 0.6226], ["Cl", "4e", 0.3044, 0.1635, 0.6668]], "relaxed_in": "r²SCAN+rVV10", "starting_structure": "a measured one from the Crystallography Open Database"}, "ground_state": {"method": "r²SCAN+rVV10", "program": "dft", "energy_above_hull_meV_per_atom": 0, "magnetic_order": "none"}, "notes_on_the_results": {"notes": ["In 10²¹ V/m², Vzz comes out as +2.03 (asymmetry 0.85) at Pt. That isn't given as a value, since it's what is left of large parts that cancel, on which our codes have disagreed.", "By Löwdin's projections, Cl2's p orbital along the axis of Vzz holds 1.23 electrons, and the two across it 1.92 each on average; Cl3's p orbital along the axis of Vzz holds 1.50 electrons, and the two across it 1.96 each on average; Cl4's p orbital along the axis of Vzz holds 1.22 electrons, and the two across it 1.92 each on average. These counts move charge from anions to cations, so they compare only between sites with like neighbours, and to about 0.03 electron. In our tests such counts followed large changes of a gradient, but not always those of about 10%.", "Where the asymmetry is near 1, Vzz's sign and axis say little."]}, "run_times": {"this_property": ["r²SCAN+rVV10 single point with electric field gradients (22 atoms, 72 k-points): 14 s on 16 vCPUs (AMD EPYC).", "r²SCAN+rVV10 single point (22 atoms, 72 k-points): 19 s on 16 vCPUs (AMD EPYC).", "Together these used 8.8 vCPU-minutes."]}}